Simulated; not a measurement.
{"formula": "KTcO4", "space_group": "I4_1/a", "property": "surface energy and band edges", "of": {"face": "(1 1 0)", "termination": "O, with O at 0.96 Å beneath it as cut"}, "method": {"name": "r²SCAN on a slab, with HSE06 for the band edges that are marked so", "program": "dft", "known_error": "In our tests on ten faces, ionisation energies were on average 0.4 eV off in HSE06 and 0.8 in r²SCAN, and up to 1.1 and 1.7 too low (MgO), and seven faces' affinities 0.3 and 0.4 eV off on average, and up to 0.9 and 1.2; the surface energy is untested."}, "notes": ["The band edges are the crystal's own, and leave out the face's states in the gap.", "The cut isn't flat, but goes round some atoms.", "The cut breaks 15.8 K–O (2.78 to 2.85 Å) bonds per nm², for the two new faces together.", "The slab is bare and stoichiometric. A learned potential (PET-OMat) chose its cut and starting positions, from which r²SCAN relaxed it, with its middle held. A reconstruction may have been missed.", "The remaining notes are on the crystal's structure and ground state.", "The gap in r²SCAN is typically 20 to 30% too narrow, by our tests."], "caution": "The crystal's structure or ground state is in some doubt; see the notes after the results.", "structure": {"origin_choice": 2, "cell": {"a": 5.657, "c": 12.62}, "sites": [["K", "4a", 0, 0.25, 0.125], ["Tc", "4b", 0, 0.25, 0.625], ["O", "16f", 0.1198, 0.0314, 0.7024]], "relaxed_in": "r²SCAN", "starting_structure": "a calculated one from the Materials Project", "slab": {"atoms": 60, "thickness_A": 20.0, "surface_cell": {"a": 7.47, "b": 7.47, "gamma": 115.3}}}, "values": {"surface_energy_J_per_m2": 0.25, "ionisation_energy_eV": 7.99, "electron_affinity_eV": 4.27, "ionisation_energy_hse06_eV": 8.76, "electron_affinity_hse06_eV": 3.99, "gap_at_face_eV": 3.5, "filled_surface_states_above_valence_top_eV": 0.23, "tensile_surface_stress_averaged_over_directions_N_per_m": 0.2, "outer_atoms_move_out_from_slab_middle_A": {"O": -0.06}}, "ground_state": {"method": "r²SCAN", "program": "dft", "energy_above_hull_meV_per_atom": 0, "magnetic_order": "none"}, "notes_on_the_results": {"notes": ["The remaining notes are on the crystal's structure and ground state.", "Learned potentials relaxed some other structures of this formula and put them higher, and DFT didn't calculate them, so one may still be lower."]}, "run_times": {"this_property": ["The learned potential PET-OMat, first guess at the structure, which DFT may not use (12 atoms): 10 s on 4 vCPUs (AMD EPYC).", "The learned potential PET-OMat, screening and relaxations of candidate slabs, 3 runs (at most 128 atoms): from 95 s (1 face) to 10 min (14 faces) on 16 vCPUs, summing to 13 min.", "r²SCAN relaxation in a fixed cell, 2 runs (24 atoms, 9 k-points, cell with vacuum): 28 s (6 steps) and 34 s (5 steps) on 4 vCPUs (Intel Xeon).", "r²SCAN relaxation in a fixed cell, 6 runs (9 k-points, cell with vacuum): from 10 s (24 atoms, 5 steps) to 28 s (60 atoms, 4 steps) on 16 vCPUs (Intel Xeon), summing to 1.8 min.", "r²SCAN single point, 9 runs: from 4 s (12 atoms, 4×4×4 k-mesh) to 25 s (24 atoms, 16 k-points, cell with vacuum) on 4 vCPUs, summing to 2.2 min.", "r²SCAN single point, 6 runs (cell with vacuum): from 11 s (24 atoms, 12 k-points) to 19 s (36 atoms, 12 k-points) on 16 vCPUs (Intel Xeon), summing to 90 s.", "r²SCAN single point with band energies, 4 runs (cell with vacuum): from 30 s (36 atoms, 16 k-points, bands at 38 k-points) to 39 s (36 atoms, 12 k-points, bands at 29 k-points) on 16 vCPUs (Intel Xeon), summing to 2.2 min.", "r²SCAN single point with band energies (12 atoms, 32 k-points, bands at 1 k-point): 4 s on 4 vCPUs (Intel Xeon).", "HSE06 single point, 5 runs: from 9 s (12 atoms, 32 k-points) to 38 s (24 atoms, 6 k-points, cell with vacuum) on 16 vCPUs, summing to 2.1 min.", "Together these used 5.8 vCPU-hours.", "These runs were for 4 cuts of its faces together."]}}